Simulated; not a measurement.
{"formula": "KCaCrO4", "space_group": "P2_1/m", "property": "band gap", "method": {"name": "HSE06, without phonons or spin–orbit coupling", "program": "dft", "known_error": "In our tests on 44 magnetic insulators of 3d metals, HSE06 missed the measured gap, mostly an edge of absorption, by 0.7 eV on average, and was usually too wide."}, "notes": ["The least direct gap is taken within one spin.", "HSE06's band edges were sought on its k-mesh, at points where the ground state's bands lie at or near their edges, and where its own levels pointed to a narrower gap. So a place that symmetry doesn't fix is usually taken from those bands, and is only rough.", "HSE06 can hold up moments and open a false gap in a compound that is really a metal, as many with one d electron or a mixed valence are.", "Coordinates of k are in the reciprocal axes of the conventional cell.", "The remaining notes are on the crystal's structure and ground state.", "r²SCAN+U can choose the wrong magnetic order, or give one to a crystal that really has none."], "caution": "The crystal's structure or ground state is in some doubt; see the notes after the results.", "values": {"band_gap_eV": 2.24, "gap_type": "indirect, but nearly direct", "valence_top_at": "near k = (0.25, 0, 0.2)", "conduction_bottom_at": "Γ", "least_direct_gap_eV": 2.26, "least_direct_gap_at": "Γ", "sizes_of_the_largest_moments_within_atomic_spheres_μB": {"Cr": 0.77}}, "structure": {"cell": {"a": 5.736, "b": 5.703, "c": 7.191, "beta": 106.96}, "sites": [["K", "2e", 0.2026, 0.25, 0.4297], ["Ca", "2e", 0.2872, 0.25, 0.9533], ["Cr", "2e", 0.7418, 0.25, 0.8235], ["O", "2e", 0.9331, 0.25, 0.6836], ["O", "2e", 0.9302, 0.25, 0.0536], ["O", "4f", 0.4535, 0.5187, 0.2028]], "relaxed_in": "r²SCAN+U (U = 1 eV on Cr)", "starting_structure": "a calculated one from the Alexandria database"}, "ground_state": {"method": "r²SCAN+U", "program": "dft", "energy_above_hull_meV_per_atom": 81, "band_gap_eV": 0.48, "magnetic_order": "ferromagnetic", "kind_of_order_is_decided_in_this_method": false}, "notes_on_the_results": {"notes": ["Both edges belong to the majority spin.", "The remaining notes are on the crystal's structure and ground state.", "The magnetic order is undecided, since the lowest states are too close to rank with confidence.", "The gap depends on the order: in r²SCAN+U and on the same k-points, another state, with opposed spins and no net moment, has a gap that is 0.19 eV wider."]}, "run_times": {"this_property": ["HSE06 single point with band energies (14 atoms, 30 k-points, bands at 7 k-points, spin-polarised): 41 s on 16 vCPUs (Intel Xeon)."]}}